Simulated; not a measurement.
{"material": "amorphous Al₀.₆Ga₀.₄O₁.₅ on SiGe₃", "family": "amorphous insulators on silicon, germanium and other cubic channels", "design": {"channel": "SiGe3", "host": "Al", "guest": "Ga", "share": 0.4, "nitrogen": 0}, "what": "one periodic stack of amorphous Al₀.₆Ga₀.₄O₁.₅ and SiGe₃(001), with two interfaces", "formula": "Al36Ga24Ge64O106Si24", "method": "A stack is periodic, with two abrupt interfaces on SiGe₃(001), and has no native oxide, interlayer, hydrogen or fixed charge. The insulator has just enough extra anions to take the electrons of the faces' cut bonds. The channel is an unstrained, ordered cell of eight atoms, and not a random alloy. The insulator was melted and quenched between the faces by the learned potential PET-MAD, with every mass set to 25 u, under restraints that keep the channel whole, its back bonds free of anions, the anions apart and the film unpolarised. Then r²SCAN relaxed it for up to about eight steps at one k-point, with the channel's inner planes held, and lined up the two sides by the potentials at their atoms. The insulator's edges are medians over 6 cells of the glass alone, which PET-MAD quenched and r²SCAN relaxed. They are from PBE0 with 1/ε∞ of exact exchange, in one snapshot of PET-MAD's zero-point and 300 K vibrations. The channel's edges are HSE06's at r²SCAN's lattice, with the valence edge raised as spin–orbit coupling raises r²SCAN's. The code is our DFT code, but for the channel's lattice and spin–orbit shift and the glass's ε∞, which are VASP's.", "check_against_measurements": {"summary": "This method failed its check, against internal photoemission from one group on 12 channels and photoemission from seven groups on silicon. Between channels, a change in the insulator's conduction edge over the channel's valence edge was 0.68 eV off (root mean square), where 0.5 was allowed and predicting no change gives 0.70. A change of insulator was 0.69 eV off for electrons, against 0.64, and 0.87 for holes, against 0.92. Without silica, both were about twice as far off as predicting no change. Against internal photoemission, the conduction edges of insulators other than silica lay 0.5 eV too low on silicon, on average, and 0.5 eV too high on germanium. Barriers for holes were 0.7 eV too high on average, and Al₂O₃'s and HfO₂'s on silicon 0.9 to 2.3 eV too high. Nine of the alloy channels weren't compared, SiGe among them. The channel's gap, which the barrier for electrons subtracts, is unchecked, as are the density, the permittivity and the bonds.", "properties": {}}, "caveats": ["The potential feels no long-range field, and it sets where the ions near the interface end up, and so the interface's dipole. Melting eight pairs again in r²SCAN moved their mean barriers by up to 0.7 eV, and the standard errors leave that out.", "A stack has a gap if r²SCAN gives it over 0.3 eV at its one k-point. The others are averaged in, and the mean is unsound if they are the majority.", "By our own rule, a cell is partly crystallised if its cations' strongest Bragg peak is over half a perfect crystal's. Glassy ones have 0.15 to 0.4 of it, and some lie between.", "The hybrid's gaps of these glasses can miss those of real films by about 2 eV either way. Silica's is 9.9 eV against a measured 8.9 (Afanas'ev and Stesmans, 2000)."], "this_stack": {"electron_barrier_ev": 0.704, "hole_barrier_ev": 4.564, "r2scan_gap_at_one_k_point_ev": 0.67}, "mean_of_all_stacks": {"electron_barrier_ev": 1.166, "hole_barrier_ev": 4.102, "percent_with_a_gap": 90.0}, "partly_crystallised": false, "strongest_bragg_peak_of_the_cations": 0.189, "mean_atom_of_the_channel_faces": {"bonds_to_insulator_anions": 2.125, "bonds_to_insulator_cations": 0.125, "bonds_along_the_face": 0.0, "share_with_under_four_bonds": 0.0}, "largest_force_left_ev_angstrom": 0.067, "quench_ps": 14.1, "structure_from_learned_potential": {"lattice_angstrom": [[11.229, 0.0, 0.0], [0.0, 11.229, 0.0], [0.0, 0.0, 32.46]], "sites_fractional": [["Ge", 0.0114, 0.016, 0.4339], ["Ge", 0.2202, 0.2355, 0.4298], ["Ge", 0.0199, 0.5252, 0.4386], ["Ge", 0.2306, 0.746, 0.4298], ["Ge", 0.5404, 0.0076, 0.4376], ["Ge", 0.7298, 0.236, 0.4274], ["Ge", 0.515, 0.4933, 0.4391], ["Ge", 0.7119, 0.7211, 0.4302], ["Ge", 0.3819, 0.1167, 0.3954], ["Ge", 0.3781, 0.6167, 0.3916], ["Ge", 0.8705, 0.1196, 0.3873], ["Ge", 0.8676, 0.6165, 0.3918], ["Si", 0.124, 0.387, 0.3888], ["Si", 0.1178, 0.879, 0.386], ["Si", 0.62, 0.3778, 0.3856], ["Si", 0.6254, 0.873, 0.3864], ["Si", 0.2524, 0.9984, 0.3478], ["Si", 0.2502, 0.5024, 0.3466], ["Si", 0.7486, 0.996, 0.3453], ["Si", 0.7491, 0.4959, 0.3459], ["Ge", 0.9988, 0.2537, 0.3471], ["Ge", 0.9959, 0.7459, 0.3472], ["Ge", 0.4966, 0.2463, 0.3473], ["Ge", 0.4943, 0.7504, 0.3465], ["Ge", 0.1264, 0.1236, 0.3027], ["Ge", 0.3736, 0.3764, 0.3027], ["Ge", 0.1264, 0.6236, 0.3027], ["Ge", 0.3736, 0.8764, 0.3027], ["Ge", 0.6264, 0.1236, 0.3027], ["Ge", 0.8736, 0.3764, 0.3027], ["Ge", 0.6264, 0.6236, 0.3027], ["Ge", 0.8736, 0.8764, 0.3027], ["Ge", 0.0014, 0.9986, 0.2585], ["Ge", 0.2486, 0.2514, 0.2585], ["Ge", 0.0014, 0.4986, 0.2585], ["Ge", 0.2486, 0.7514, 0.2585], ["Ge", 0.5014, 0.9986, 0.2585], ["Ge", 0.7486, 0.2514, 0.2585], ["Ge", 0.5014, 0.4986, 0.2585], ["Ge", 0.7486, 0.7514, 0.2585], ["Ge", 0.3736, 0.1236, 0.2153], ["Ge", 0.3736, 0.6236, 0.2153], ["Ge", 0.8736, 0.1236, 0.2153], ["Ge", 0.8736, 0.6236, 0.2153], ["Si", 0.1264, 0.3764, 0.2152], ["Si", 0.1264, 0.8764, 0.2152], ["Si", 0.6264, 0.3764, 0.2152], ["Si", 0.6264, 0.8764, 0.2152], ["Si", 0.2486, 0.9986, 0.173], ["Si", 0.2486, 0.4986, 0.173], ["Si", 0.7486, 0.9986, 0.173], ["Si", 0.7486, 0.4986, 0.173], ["Ge", 0.0014, 0.2514, 0.173], ["Ge", 0.0014, 0.7514, 0.173], ["Ge", 0.5014, 0.2514, 0.173], ["Ge", 0.5014, 0.7514, 0.173], ["Ge", 0.1264, 0.1236, 0.1297], ["Ge", 0.3736, 0.3764, 0.1297], ["Ge", 0.1264, 0.6236, 0.1297], ["Ge", 0.3736, 0.8764, 0.1297], ["Ge", 0.6264, 0.1236, 0.1297], ["Ge", 0.8736, 0.3764, 0.1297], ["Ge", 0.6264, 0.6236, 0.1297], ["Ge", 0.8736, 0.8764, 0.1297], ["Ge", 0.9995, 0.9994, 0.0838], ["Ge", 0.2551, 0.2508, 0.0852], ["Ge", 0.9996, 0.5035, 0.0836], ["Ge", 0.2457, 0.7595, 0.0839], ["Ge", 0.4962, 0.0018, 0.0839], ["Ge", 0.7478, 0.2572, 0.0867], ["Ge", 0.497, 0.5026, 0.0857], ["Ge", 0.7498, 0.7556, 0.0838], ["Ge", 0.3711, 0.1247, 0.0375], ["Ge", 0.3746, 0.6325, 0.043], ["Ge", 0.8691, 0.1304, 0.0442], ["Ge", 0.8708, 0.6299, 0.038], ["Si", 0.1466, 0.3908, 0.0448], ["Si", 0.1298, 0.889, 0.0372], ["Si", 0.6327, 0.3895, 0.0445], ["Si", 0.6316, 0.8906, 0.0417], ["Si", 0.216, 0.0413, 0.9913], ["Si", 0.2396, 0.5354, 0.9977], ["Si", 0.7313, 0.0333, 0.9987], ["Si", 0.7154, 0.5357, 0.9979], ["Ge", 0.0186, 0.2553, 0.0116], ["Ge", 0.0215, 0.7404, 0.9958], ["Ge", 0.53, 0.2429, 0.0041], ["Ge", 0.5145, 0.7498, 0.0025], ["Al", 0.6005, 0.4699, 0.5827], ["O", 0.0142, 0.1418, 0.6267], ["Ga", 0.3106, 0.5685, 0.9005], ["O", 0.8742, 0.0113, 0.775], ["O", 0.521, 0.5979, 0.6013], ["O", 0.8664, 0.1846, 0.9098], ["O", 0.2554, 0.1976, 0.6589], ["O", 0.1252, 0.6195, 0.9952], ["Al", 0.5196, 0.0859, 0.6257], ["Ga", 0.0558, 0.4599, 0.5433], ["Ga", 0.2314, 0.3172, 0.8661], ["Al", 0.0178, 0.0997, 0.7589], ["Al", 0.3407, 0.8726, 0.6206], ["Al", 0.8474, 0.0122, 0.9112], ["Al", 0.7486, 0.7437, 0.8633], ["O", 0.129, 0.1889, 0.7871], ["O", 0.6138, 0.9995, 0.8054], ["Al", 0.569, 0.1803, 0.7142], ["Al", 0.6072, 0.878, 0.7051], ["Ga", 0.1534, 0.3572, 0.777], ["O", 0.0661, 0.3919, 0.6544], ["O", 0.0153, 0.9007, 0.475], ["Ga", 0.6669, 0.8651, 0.5088], ["O", 0.6834, 0.3931, 0.7098], ["O", 0.2459, 0.812, 0.4825], ["O", 0.7962, 0.1605, 0.6024], ["O", 0.2216, 0.4343, 0.5385], ["O", 0.8552, 0.8455, 0.8836], ["Al", 0.0109, 0.5525, 0.6463], ["O", 0.4611, 0.2625, 0.7389], ["O", 0.3407, 0.4815, 0.659], ["O", 0.6992, 0.1931, 0.7451], ["Al", 0.0116, 0.839, 0.8974], ["Al", 0.8075, 0.3005, 0.7291], ["O", 0.5496, 0.4045, 0.8038], ["Ga", 0.2288, 0.0613, 0.799], ["O", 0.1393, 0.269, 0.4783], ["O", 0.7735, 0.984, 0.5255], ["O", 0.0569, 0.7195, 0.6326], ["O", 0.3306, 0.7273, 0.6451], ["O", 0.6416, 0.2352, 0.5374], ["Al", 0.436, 0.5986, 0.6507], ["O", 0.2346, 0.0818, 0.8582], ["Ga", 0.277, 0.1025, 0.6147], ["O", 0.4631, 0.9819, 0.8805], ["Al", 0.9045, 0.039, 0.6106], ["Ga", 0.5548, 0.5327, 0.8441], ["Ga", 0.7105, 0.1026, 0.557], ["Ga", 0.3744, 0.4882, 0.52], ["Al", 0.7351, 0.2577, 0.6402], ["O", 0.3872, 0.2543, 0.8859], ["O", 0.7973, 0.9743, 0.96], ["O", 0.8447, 0.5718, 0.6737], ["Al", 0.182, 0.7198, 0.668], ["Ga", 0.4558, 0.985, 0.7672], ["Ga", 0.6542, 0.4539, 0.7626], ["O", 0.4577, 0.4879, 0.8875], ["O", 0.4745, 0.4067, 0.5566], ["Ga", 0.2369, 0.2707, 0.5244], ["O", 0.6928, 0.6105, 0.7524], ["Ga", 0.9694, 0.2668, 0.4891], ["Al", 0.7447, 0.2092, 0.8779], ["Ga", 0.8203, 0.6696, 0.7193], ["O", 0.5551, 0.0247, 0.7208], ["O", 0.7432, 0.7843, 0.8099], ["O", 0.5158, 0.8266, 0.7476], ["O", 0.4122, 0.9928, 0.6446], ["O", 0.3218, 0.9043, 0.8021], ["O", 0.2995, 0.5171, 0.953], ["O", 0.1318, 0.5777, 0.6833], ["Al", 0.0833, 0.7741, 0.499], ["Al", 0.0497, 0.6333, 0.7875], ["Ga", 0.7379, 0.0977, 0.7883], ["O", 0.9741, 0.3374, 0.9689], ["Ga", 0.8496, 0.8513, 0.772], ["O", 0.642, 0.1238, 0.4517], ["Al", 0.2101, 0.4352, 0.6812], ["O", 0.5071, 0.6564, 0.8149], ["Ga", 0.4588, 0.8199, 0.9029], ["Al", 0.9005, 0.3131, 0.8031], ["Al", 0.5069, 0.7118, 0.5655], ["O", 0.9537, 0.1018, 0.4818], ["O", 0.3753, 0.2246, 0.5031], ["O", 0.3707, 0.4831, 0.4641], ["O", 0.2143, 0.9517, 0.6061], ["O", 0.7527, 0.4796, 0.9547], ["O", 0.1103, 0.14, 0.9889], ["O", 0.6424, 0.7865, 0.5596], ["O", 0.9923, 0.3016, 0.5463], ["O", 0.4901, 0.3218, 0.9602], ["O", 0.6342, 0.133, 0.9838], ["O", 0.9921, 0.4603, 0.4887], ["Al", 0.0403, 0.7172, 0.5791], ["O", 0.7697, 0.7911, 0.4742], ["Al", 0.2398, 0.171, 0.711], ["O", 0.1817, 0.7231, 0.7924], ["O", 0.0045, 0.5558, 0.586], ["O", 0.6064, 0.1801, 0.6599], ["O", 0.0797, 0.1294, 0.7089], ["O", 0.9715, 0.8053, 0.5398], ["O", 0.6031, 0.6239, 0.4522], ["O", 0.1447, 0.0969, 0.4237], ["Al", 0.9753, 0.2938, 0.919], ["O", 0.7123, 0.4869, 0.5467], ["O", 0.2417, 0.0213, 0.9424], ["O", 0.216, 0.3295, 0.7235], ["O", 0.7096, 0.583, 0.8698], ["O", 0.7938, 0.2151, 0.8268], ["Al", 0.2483, 0.7919, 0.8368], ["O", 0.62, 0.6391, 0.9859], ["O", 0.1166, 0.2381, 0.9001], ["O", 0.6575, 0.3382, 0.8904], ["O", 0.188, 0.831, 0.7035], ["O", 0.9136, 0.425, 0.8925], ["O", 0.8408, 0.9056, 0.62], ["O", 0.9884, 0.6207, 0.8374], ["O", 0.5789, 0.3827, 0.4722], ["O", 0.6128, 0.0131, 0.5903], ["O", 0.9432, 0.7198, 0.7558], ["Ga", 0.6994, 0.3769, 0.5079], ["O", 0.4279, 0.1412, 0.8124], ["Al", 0.0283, 0.4889, 0.8594], ["O", 0.011, 0.7608, 0.943], ["O", 0.7094, 0.0559, 0.882], ["O", 0.928, 0.2332, 0.7572], ["Ga", 0.1963, 0.8529, 0.7561], ["Al", 0.3873, 0.1093, 0.8638], ["Ga", 0.0223, 0.2399, 0.671], ["O", 0.0064, 0.9998, 0.9065], ["O", 0.098, 0.9684, 0.7777], ["O", 0.974, 0.046, 0.561], ["O", 0.6792, 0.4042, 0.6265], ["O", 0.1004, 0.6602, 0.4572], ["O", 0.0288, 0.3591, 0.8284], ["Ga", 0.6053, 0.728, 0.7796], ["Al", 0.0454, 0.1785, 0.5751], ["O", 0.5315, 0.9263, 0.4848], ["O", 0.1839, 0.4784, 0.8772], ["O", 0.8093, 0.408, 0.7742], ["O", 0.1347, 0.8391, 0.8669], ["O", 0.165, 0.7059, 0.5443], ["Al", 0.4989, 0.3467, 0.9093], ["O", 0.8124, 0.3065, 0.4716], ["O", 0.5683, 0.5928, 0.6788], ["Al", 0.1434, 0.0755, 0.9038], ["O", 0.3436, 0.7202, 0.8769], ["Al", 0.6071, 0.9627, 0.8581], ["O", 0.8532, 0.2669, 0.6774], ["Al", 0.7625, 0.4664, 0.9029], ["Al", 0.3062, 0.7614, 0.5304], ["Ga", 0.6877, 0.8721, 0.6093], ["O", 0.6013, 0.8393, 0.6541], ["Al", 0.6879, 0.5033, 0.6705], ["O", 0.3948, 0.8231, 0.5709], ["Al", 0.4313, 0.29, 0.7902], ["O", 0.2928, 0.3468, 0.8123], ["O", 0.4156, 0.6479, 0.5262], ["Ga", 0.4777, 0.2426, 0.5447], ["O", 0.0881, 0.4999, 0.766], ["O", 0.446, 0.8016, 0.9568], ["Al", 0.9309, 0.963, 0.5177], ["O", 0.7545, 0.8264, 0.7235], ["O", 0.4305, 0.1705, 0.5925], ["O", 0.3096, 0.0621, 0.7452], ["O", 0.6122, 0.8158, 0.8784], ["O", 0.1963, 0.186, 0.5699]]}, "structure_after_r2scan": {"lattice_angstrom": [[11.229, 0.0, 0.0], [0.0, 11.229, 0.0], [0.0, 0.0, 32.46]], "sites_fractional": [["Ge", 0.0167, 0.0044, 0.4336], ["Ge", 0.218, 0.229, 0.4305], ["Ge", 0.0159, 0.514, 0.4387], ["Ge", 0.2302, 0.7313, 0.4294], ["Ge", 0.5406, 0.0035, 0.4364], ["Ge", 0.7333, 0.2262, 0.4257], ["Ge", 0.5125, 0.5009, 0.4327], ["Ge", 0.7164, 0.7217, 0.4276], ["Ge", 0.3817, 0.1151, 0.3961], ["Ge", 0.3779, 0.6162, 0.3884], ["Ge", 0.8772, 0.1126, 0.3876], ["Ge", 0.8688, 0.6109, 0.3917], ["Si", 0.1263, 0.3824, 0.3898], ["Si", 0.1214, 0.8711, 0.387], ["Si", 0.6238, 0.3731, 0.3873], ["Si", 0.6286, 0.8734, 0.3855], ["Si", 0.2517, 0.9968, 0.348], ["Si", 0.2483, 0.5005, 0.3457], ["Si", 0.7494, 0.997, 0.3445], ["Si", 0.7479, 0.4934, 0.3458], ["Ge", 0.9995, 0.2532, 0.347], ["Ge", 0.9963, 0.7431, 0.347], ["Ge", 0.4973, 0.2454, 0.3476], ["Ge", 0.4954, 0.7527, 0.3453], ["Ge", 0.1264, 0.1236, 0.3027], ["Ge", 0.3736, 0.3764, 0.3027], ["Ge", 0.1264, 0.6236, 0.3027], ["Ge", 0.3736, 0.8764, 0.3027], ["Ge", 0.6264, 0.1236, 0.3027], ["Ge", 0.8736, 0.3764, 0.3027], ["Ge", 0.6264, 0.6236, 0.3027], ["Ge", 0.8736, 0.8764, 0.3027], ["Ge", 0.0014, 0.9986, 0.2585], ["Ge", 0.2486, 0.2514, 0.2585], ["Ge", 0.0014, 0.4986, 0.2585], ["Ge", 0.2486, 0.7514, 0.2585], ["Ge", 0.5014, 0.9986, 0.2585], ["Ge", 0.7486, 0.2514, 0.2585], ["Ge", 0.5014, 0.4986, 0.2585], ["Ge", 0.7486, 0.7514, 0.2585], ["Ge", 0.3736, 0.1236, 0.2153], ["Ge", 0.3736, 0.6236, 0.2153], ["Ge", 0.8736, 0.1236, 0.2153], ["Ge", 0.8736, 0.6236, 0.2153], ["Si", 0.1264, 0.3764, 0.2152], ["Si", 0.1264, 0.8764, 0.2152], ["Si", 0.6264, 0.3764, 0.2152], ["Si", 0.6264, 0.8764, 0.2152], ["Si", 0.2486, 0.9986, 0.173], ["Si", 0.2486, 0.4986, 0.173], ["Si", 0.7486, 0.9986, 0.173], ["Si", 0.7486, 0.4986, 0.173], ["Ge", 0.0014, 0.2514, 0.173], ["Ge", 0.0014, 0.7514, 0.173], ["Ge", 0.5014, 0.2514, 0.173], ["Ge", 0.5014, 0.7514, 0.173], ["Ge", 0.1264, 0.1236, 0.1297], ["Ge", 0.3736, 0.3764, 0.1297], ["Ge", 0.1264, 0.6236, 0.1297], ["Ge", 0.3736, 0.8764, 0.1297], ["Ge", 0.6264, 0.1236, 0.1297], ["Ge", 0.8736, 0.3764, 0.1297], ["Ge", 0.6264, 0.6236, 0.1297], ["Ge", 0.8736, 0.8764, 0.1297], ["Ge", 0.0009, 0.9971, 0.0844], ["Ge", 0.2563, 0.2479, 0.0855], ["Ge", 0.0006, 0.5008, 0.0843], ["Ge", 0.2473, 0.7561, 0.0843], ["Ge", 0.497, 0.9986, 0.0844], ["Ge", 0.7501, 0.2537, 0.087], ["Ge", 0.4995, 0.4988, 0.0864], ["Ge", 0.7514, 0.7515, 0.0842], ["Ge", 0.3698, 0.1184, 0.0373], ["Ge", 0.3744, 0.625, 0.0435], ["Ge", 0.869, 0.1245, 0.0438], ["Ge", 0.8699, 0.622, 0.038], ["Si", 0.1437, 0.3845, 0.0451], ["Si", 0.1278, 0.8821, 0.0375], ["Si", 0.6313, 0.382, 0.0446], ["Si", 0.6303, 0.8835, 0.0422], ["Si", 0.2134, 0.0322, 0.9924], ["Si", 0.2376, 0.5265, 0.9994], ["Si", 0.7295, 0.0246, 0.9998], ["Si", 0.7142, 0.5258, 0.9985], ["Ge", 0.0189, 0.2481, 0.0117], ["Ge", 0.0204, 0.7318, 0.9975], ["Ge", 0.5296, 0.2343, 0.0052], ["Ge", 0.5154, 0.7403, 0.0037], ["Al", 0.6156, 0.4566, 0.586], ["O", 0.0156, 0.1251, 0.6255], ["Ga", 0.3058, 0.5502, 0.9025], ["O", 0.8724, 0.9917, 0.7763], ["O", 0.5358, 0.5863, 0.6037], ["O", 0.8619, 0.1651, 0.9109], ["O", 0.2553, 0.1727, 0.6592], ["O", 0.129, 0.6162, 0.9933], ["Al", 0.5196, 0.0609, 0.6269], ["Ga", 0.0379, 0.447, 0.545], ["Ga", 0.2267, 0.299, 0.8665], ["Al", 0.0151, 0.0792, 0.759], ["Al", 0.3406, 0.8489, 0.6182], ["Al", 0.8436, 0.9934, 0.9123], ["Al", 0.7444, 0.7248, 0.8647], ["O", 0.1275, 0.1669, 0.7869], ["O", 0.6106, 0.9794, 0.8058], ["Al", 0.5685, 0.1626, 0.7147], ["Al", 0.6057, 0.8602, 0.7055], ["Ga", 0.1502, 0.3356, 0.7771], ["O", 0.065, 0.3741, 0.6546], ["O", 0.0227, 0.8889, 0.4759], ["Ga", 0.6652, 0.8548, 0.5072], ["O", 0.6837, 0.373, 0.7119], ["O", 0.2509, 0.7842, 0.4831], ["O", 0.7952, 0.1429, 0.6027], ["O", 0.1983, 0.4316, 0.5453], ["O", 0.8504, 0.8281, 0.8844], ["Al", 0.0092, 0.5373, 0.6463], ["O", 0.4649, 0.247, 0.7406], ["O", 0.3416, 0.4638, 0.6609], ["O", 0.7004, 0.1694, 0.745], ["Al", 0.007, 0.8216, 0.8987], ["Al", 0.8071, 0.2799, 0.7305], ["O", 0.5455, 0.3882, 0.8052], ["Ga", 0.2249, 0.0388, 0.7996], ["O", 0.1399, 0.2616, 0.4798], ["O", 0.774, 0.9702, 0.5256], ["O", 0.0599, 0.7027, 0.6329], ["O", 0.3317, 0.7062, 0.645], ["O", 0.6365, 0.2175, 0.5365], ["Al", 0.4387, 0.5791, 0.651], ["O", 0.2309, 0.0606, 0.8585], ["Ga", 0.2724, 0.0821, 0.6136], ["O", 0.4585, 0.9622, 0.8804], ["Al", 0.9054, 0.0215, 0.6094], ["Ga", 0.5491, 0.5174, 0.8451], ["Ga", 0.709, 0.0875, 0.5565], ["Ga", 0.4277, 0.4465, 0.5104], ["Al", 0.7362, 0.2375, 0.6413], ["O", 0.3816, 0.2361, 0.8867], ["O", 0.7934, 0.9614, 0.9613], ["O", 0.8434, 0.5544, 0.6756], ["Al", 0.1842, 0.6998, 0.6679], ["Ga", 0.4533, 0.9661, 0.7671], ["Ga", 0.6521, 0.4345, 0.7642], ["O", 0.4519, 0.4699, 0.8878], ["O", 0.4878, 0.3934, 0.5639], ["Ga", 0.2284, 0.2826, 0.5279], ["O", 0.6923, 0.591, 0.7542], ["Ga", 0.9679, 0.2542, 0.4888], ["Al", 0.7395, 0.1893, 0.8795], ["Ga", 0.8179, 0.6523, 0.7207], ["O", 0.5516, 0.0067, 0.7209], ["O", 0.7396, 0.7654, 0.8113], ["O", 0.514, 0.8085, 0.7479], ["O", 0.4144, 0.9638, 0.6442], ["O", 0.3167, 0.8824, 0.8025], ["O", 0.2971, 0.4997, 0.9547], ["O", 0.1301, 0.5593, 0.6838], ["Al", 0.0855, 0.7593, 0.4996], ["Al", 0.0446, 0.6111, 0.7884], ["Ga", 0.7353, 0.0776, 0.7893], ["O", 0.9737, 0.3268, 0.9681], ["Ga", 0.8472, 0.8318, 0.7739], ["O", 0.6355, 0.1251, 0.4507], ["Al", 0.2084, 0.4175, 0.6812], ["O", 0.5027, 0.6398, 0.8152], ["Ga", 0.4545, 0.802, 0.904], ["Al", 0.8975, 0.292, 0.8051], ["Al", 0.5113, 0.6882, 0.5641], ["O", 0.9526, 0.0897, 0.4812], ["O", 0.3793, 0.2689, 0.5089], ["O", 0.3692, 0.4744, 0.4582], ["O", 0.2146, 0.9315, 0.6052], ["O", 0.751, 0.4687, 0.9551], ["O", 0.1091, 0.132, 0.9881], ["O", 0.6424, 0.7717, 0.558], ["O", 0.9824, 0.2834, 0.5466], ["O", 0.4862, 0.3093, 0.9606], ["O", 0.6336, 0.1248, 0.9841], ["O", 0.9823, 0.4473, 0.4885], ["Al", 0.0359, 0.7012, 0.5794], ["O", 0.7721, 0.7846, 0.4735], ["Al", 0.2355, 0.1498, 0.7111], ["O", 0.1772, 0.6997, 0.7941], ["O", 0.9879, 0.5437, 0.5881], ["O", 0.6055, 0.1608, 0.6603], ["O", 0.0755, 0.1097, 0.7088], ["O", 0.97, 0.7899, 0.5397], ["O", 0.5976, 0.6332, 0.447], ["O", 0.1519, 0.0859, 0.4282], ["Al", 0.9713, 0.2738, 0.9195], ["O", 0.7299, 0.4623, 0.5507], ["O", 0.2394, 0.0069, 0.9434], ["O", 0.2131, 0.3091, 0.7233], ["O", 0.7041, 0.5642, 0.8705], ["O", 0.7897, 0.1937, 0.8282], ["Al", 0.2442, 0.77, 0.8382], ["O", 0.6199, 0.6299, 0.9861], ["O", 0.1125, 0.2187, 0.8999], ["O", 0.6528, 0.3193, 0.8915], ["O", 0.1933, 0.8073, 0.7048], ["O", 0.907, 0.4026, 0.8918], ["O", 0.8423, 0.8883, 0.6198], ["O", 0.9829, 0.5979, 0.8379], ["O", 0.5736, 0.4183, 0.4816], ["O", 0.6141, 0.9956, 0.5904], ["O", 0.9408, 0.701, 0.7572], ["Ga", 0.701, 0.362, 0.5093], ["O", 0.4274, 0.124, 0.8138], ["Al", 0.0243, 0.4675, 0.8603], ["O", 0.9988, 0.7479, 0.9447], ["O", 0.7042, 0.0361, 0.8829], ["O", 0.9264, 0.2132, 0.7591], ["Ga", 0.1928, 0.8275, 0.7574], ["Al", 0.3829, 0.0907, 0.8647], ["Ga", 0.0215, 0.2214, 0.6703], ["O", 0.003, 0.9822, 0.9067], ["O", 0.0952, 0.9467, 0.777], ["O", 0.9752, 0.0286, 0.5604], ["O", 0.6849, 0.3856, 0.6297], ["O", 0.0965, 0.6484, 0.4561], ["O", 0.028, 0.3375, 0.8292], ["Ga", 0.603, 0.7097, 0.7801], ["Al", 0.046, 0.1616, 0.5733], ["O", 0.5333, 0.9257, 0.4846], ["O", 0.1799, 0.4596, 0.8782], ["O", 0.8053, 0.3858, 0.7765], ["O", 0.1299, 0.8168, 0.868], ["O", 0.1606, 0.6865, 0.5449], ["Al", 0.4937, 0.3296, 0.9099], ["O", 0.8074, 0.2925, 0.4721], ["O", 0.5668, 0.5717, 0.6817], ["Al", 0.1403, 0.0574, 0.9047], ["O", 0.3396, 0.7003, 0.8779], ["Al", 0.603, 0.9424, 0.8586], ["O", 0.853, 0.2458, 0.6788], ["Al", 0.7576, 0.4474, 0.9038], ["Al", 0.3073, 0.7172, 0.5294], ["Ga", 0.6894, 0.8534, 0.608], ["O", 0.6099, 0.8218, 0.6546], ["Al", 0.6882, 0.4843, 0.6732], ["O", 0.3917, 0.7908, 0.5695], ["Al", 0.4291, 0.2719, 0.7915], ["O", 0.2889, 0.3272, 0.8127], ["O", 0.4264, 0.6137, 0.5258], ["Ga", 0.4773, 0.2336, 0.5517], ["O", 0.0813, 0.4772, 0.7665], ["O", 0.4416, 0.7855, 0.9576], ["Al", 0.9313, 0.9475, 0.5166], ["O", 0.7517, 0.808, 0.7256], ["O", 0.4276, 0.1452, 0.5942], ["O", 0.3086, 0.0453, 0.7464], ["O", 0.6073, 0.7959, 0.879], ["O", 0.1976, 0.1684, 0.5676]]}, "definitions": "The barrier for holes is the channel's valence edge less the insulator's, and that for electrons is the insulator's conduction edge less the channel's. By our own rule, the glass's valence edge passes over one filled level for every 20 anions, which in oxides usually puts it 0.2 to 0.7 eV under the highest, and with nitrogen can put it further. Its conduction edge passes over up to as many empty levels that are spread over fewer than ten atoms.", "run_times": ["r²SCAN and HSE06 on the channel's crystal in our DFT code (8 atoms): 227 s on 16 vCPUs (AMD EPYC).", "melt, quench and vibrations of the glass with PET-MAD, 6 runs (125 atoms): 2,132 to 4,314 s each on 4 vCPUs (AMD EPYC).", "r²SCAN relaxation of the glass in our DFT code, 6 runs (125 atoms): 94 to 353 s each on 16 vCPUs (AMD EPYC, Intel Xeon).", "levels of the glass in our DFT code, once with HSE06 and twice with dielectric-dependent PBE0, 6 runs (125 atoms): 272 to 484 s each on 16 vCPUs (AMD EPYC, Intel Xeon).", "melt and quench of the insulator on the channel with PET-MAD, 10 runs (254 atoms): 808 to 1,592 s each on 16 vCPUs (AMD EPYC, Intel Xeon).", "r²SCAN relaxation of the stack in our DFT code, 10 runs (254 atoms): 238 to 955 s each on 16 vCPUs (AMD EPYC, Intel Xeon)."]}